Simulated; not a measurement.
{"formula": "Sc3ZrAu4", "space_group": "R-3m", "property": "Mössbauer parameters", "of": {"nucleus": "197Au"}, "method": {"name": "r²SCAN", "program": "dft", "known_error": "Those of linear gold(I) were 11 to 38% too small, and those of square-planar gold(III) up to 1.9 mm/s off, most of all where the measured one is near zero."}, "notes": ["Spin–orbit coupling is left out, which can move the gradients at and beside Au. In our tests it moved some heavy elements' by next to nothing, and Bi's in Bi₂Se₃ by over half.", "The line was fitted to shifts from −1.47 to +2.45 mm/s, so one outside that range may be further off."], "caution": "The crystal's structure or ground state is in some doubt; see the notes after the results.", "structure": {"cell": {"a": 4.789, "c": 23.61}, "sites": [["Sc", "3a", 0, 0, 0], ["Sc", "6c", 0, 0, 0.2512], ["Zr", "3b", 0, 0, 0.5], ["Au", "6c", 0, 0, 0.1238], ["Au", "6c", 0, 0, 0.3746]], "relaxed_in": "r²SCAN", "starting_structure": "a calculated one from the Alexandria database"}, "values": {"sites": {"Au1": {"isomer_shift_mm_per_s": null, "quadrupole_splitting_mm_per_s": 0.16, "Vzz_1e21_V_per_m2": 1.49, "asymmetry": 0, "Vzz_axis": "along c (towards a neighbouring Sc)"}, "Au2": {"isomer_shift_mm_per_s": null, "quadrupole_splitting_mm_per_s": -0.3, "Vzz_1e21_V_per_m2": -2.79, "asymmetry": 0, "Vzz_axis": "along c (along its bonds to Sc and Zr)"}}}, "ground_state": {"method": "r²SCAN", "program": "dft", "energy_above_hull_meV_per_atom": 41, "magnetic_order": "none"}, "notes_on_the_results": {"notes": ["The parameters are for atoms at rest. Velocities are for the γ ray of 77.3 keV. The splitting has the sign of eQVzz, for the ground level's tabulated quadrupole moment Q of +547 mb (Stone, IAEA, INDC(NDS)-0833, 2021). A site's number counts its element's sites in the structure's order.", "At Au1 the isomer shift comes out as +5.62 mm/s.", "At Au2 the isomer shift comes out as +5.68 mm/s.", "By Löwdin's projections in the DFT code, Au1's d orbitals hold 9.57 electrons, and dxy + dx²−y² − (dxz + dyz)/2 − dz² is −0.01, with z along the axis of Vzz; Au2's d orbitals hold 9.59 electrons, and dxy + dx²−y² − (dxz + dyz)/2 − dz² is +0.01, with z along the axis of Vzz. These counts move charge from anions to cations, so they compare only between sites with like neighbours, and to about 0.03 electron. A positive imbalance makes Vzz more positive, but uneven p orbitals, which aren't counted, often outweigh it.", "The isomer shift is against a source in Pt, from the density at the nucleus by a straight line that is fitted to the measured shifts of 12 sites. It misses those by nearly a fifth of their range, so the shift isn't given as a value.", "The remaining notes are on the crystal's structure and ground state.", "Another structure of this formula, one from our own calculations in space group Cm, lies 41 meV per atom below the crystal."]}, "run_times": {"this_property": ["r²SCAN single point with electric field gradients (8 atoms, 2,916 k-points): 93 s on 4 vCPUs (Intel Xeon).", "r²SCAN single point with electric field gradients on a coarser k-mesh as a check (8 atoms, 1,323 k-points): 80 s on 4 vCPUs (Intel Xeon).", "r²SCAN single point (8 atoms, 784 k-points): 26 s on 4 vCPUs (AMD EPYC).", "Together these used 13 vCPU-minutes."]}}